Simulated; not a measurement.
{"formula": "Li2BeF4", "space_group": "R-3", "property": "relaxed structure and ground state", "method": {"name": "BEEF-vdW", "program": "VASP 6.6.1", "in_general": "The crystal is relaxed with density functional theory in VASP, a plane-wave PAW code, using BEEF-vdW, a nonlocal van der Waals functional that was trained on molecules, solids and surfaces, with spin. DFT starts from a learned potential's guess (PET-MAD or PET-OMat) where that lies near the starting structure, and from the starting structure too where the guess goes far. A few collinear magnetic orders are tried wherever a moment survives, and the relaxation keeps the starting symmetry unless such an order lowers it. All this is at 0 K, for perfectly ordered crystals, without zero-point energy, spin–orbit coupling or a Hubbard U. VASP gives the energies, forces and stresses, and our own optimiser moves the atoms and the cell, with the stress corrected for the finite cutoff."}, "values": {"volume_Å3_per_atom": 11.48, "density_g_per_cm3": 2.04, "formation_energy_eV_per_atom": -3.249, "band_gap_eV": 7.59, "least_direct_gap_eV": 7.59, "magnetic_order": "none"}, "structure": {"cell": {"a": 13.57, "c": 9.066}, "sites": [["Li", "18f", 0.0122, 0.2061, 0.0847], ["Li", "18f", 0.0194, 0.2136, 0.418], ["Be", "18f", 0.0128, 0.2094, 0.7509], ["F", "18f", 0.0043, 0.3216, 0.7507], ["F", "18f", 0.0732, 0.2032, 0.8968], ["F", "18f", 0.0792, 0.2067, 0.6074], ["F", "18f", 0.1031, 0.2155, 0.2503]], "relaxed_in": "BEEF-vdW", "starting_structure": "a measured one from the Crystallography Open Database", "before_relaxation": {"space_group": "R-3", "cell": {"a": 13.29, "c": 8.91}, "sites": [["Li", "18f", 0.0163, 0.2073, 0.0849], ["Li", "18f", 0.0215, 0.2154, 0.4184], ["Be", "18f", 0.0155, 0.2117, 0.7507], ["F", "18f", 0.0059, 0.3232, 0.7514], ["F", "18f", 0.075, 0.2035, 0.8959], ["F", "18f", 0.0818, 0.2092, 0.6077], ["F", "18f", 0.1058, 0.2163, 0.2519]]}}, "measured": ["Measured at an unlisted temperature: a = 13.290 Å and c = 8.910 Å (Burns and Gordon, Acta Crystallographica 20, 135, 1966; COD 2310361). The relaxed volume is 6.1% larger. In the measured cell, the relaxed fractional coordinates put every atom within 0.05 Å of its measured place."], "notes_on_the_results": {"notes": ["Relaxed Li₂BeF₄: space group R-3, 42 atoms in the primitive cell, 11.48 Å³ per atom, 2.04 g/cm³", "Neighbours: Li1 and Li2 have 4 F at 1.88 to 1.93 Å [LiF₄ tetrahedron, angles 104 to 117°]. Be has 4 F (2 at 1.58 and 2 at 1.59 Å) [BeF₄ tetrahedron]. F1, F2, F3 and F4 have 1 Be at 1.58 to 1.59 Å and 2 Li at 1.88 to 1.93 Å. The shortest Li–Be distance is 3.02 Å and Li–Li 3.02 Å.", "Formation energy: −3.249 eV per atom, from bcc Li (space group Im-3m), hcp Be (space group P6_3/mmc) and F₂ molecules.", "Magnetism: no moments survive from a start with parallel spins.", "Band gap (BEEF-vdW): 7.59 eV, direct, at Γ. The valence bands are as high at a point near k = (0.07, 0, 0.27), to within 0.01 eV. Here k is in the reciprocal axes of the conventional cell."]}, "run_times": {"this_calculation": ["The learned potential PET-MAD, first guess at the structure, which DFT may not use (42 atoms): 11 s on 4 vCPUs (AMD EPYC).", "VASP, BEEF-vdW single point, 2 runs (42 atoms): 9.3 min (54 k-points) and 9.6 min (3×3×3 k-mesh, spin-polarised, light settings) on 32 vCPUs (AMD EPYC).", "The learned potential PET-OMat, finite-difference Hessian to precondition DFT's relaxation (42 atoms): 14 s on 4 vCPUs (AMD EPYC).", "VASP, BEEF-vdW relaxation (42 atoms, 3×3×3 k-mesh, 5 steps): 26 min on 32 vCPUs (AMD EPYC).", "VASP, BEEF-vdW single point with band energies (42 atoms, 3×3×3 k-mesh, bands at 69 k-points): 17 min on 32 vCPUs (AMD EPYC).", "Together these used 33 vCPU-hours."]}}